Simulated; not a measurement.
{"formula": "LaO(NO3)", "space_group": "Pcca", "property": "electronic permittivity and Born charges", "method": {"name": "HSE06 perturbation theory, with the ions held, on the structure from r²SCAN+rVV10", "program": "our DFT code", "known_error": "In our tests of HSE06 on 19 crystals without moments, the electronic permittivity was typically 2% from the measured one, and at worst 35% too low."}, "notes": ["The indices and the reflectance, at normal incidence, hold well below the gap and above the vibrations, and the polarisability is by Clausius and Mossotti's relation. A single permittivity is a mean over directions, and the single index and the reflectance follow from the mean electronic permittivity. The principal indices are listed lowest first, and the birefringence is their spread.", "Tensors have x along a and y in the plane of a and b, and a Born tensor is that of the atom at its site's listed position, with a row for each direction of the field. An element's sites are numbered in the structure's order.", "The structure's stability wasn't tested in HSE06.", "The remaining notes are on the crystal's structure and ground state.", "Only estimates put some other structures of this formula higher, so one may still be lower. They rest partly on a stored DFT result in VASP's r²SCAN+rVV10, shifted by a fit to the scale of our DFT code's r²SCAN+rVV10, and partly on a structure that a learned potential relaxed, and DFT didn't.", "The gap in r²SCAN+rVV10 is typically 20 to 30% too narrow, by our tests."], "structure": {"cell": {"a": 5.818, "b": 9.024, "c": 5.817}, "sites": [["La", "4c", 0, 0.1353, 0.25], ["N", "4c", 0, 0.6287, 0.25], ["O", "4c", 0, 0.4954, 0.25], ["O", "4d", 0.25, 0, 0.0107], ["O", "8f", 0.1303, 0.2965, 0.8835]], "relaxed_in": "r²SCAN+rVV10", "starting_structure": "a guess, made by putting other elements into another crystal's structure, and relaxing or resizing it with learned potentials"}, "values": {"electronic_permittivity": 3.28, "refractive_index": 1.81, "principal_refractive_indices": [1.795, 1.802, 1.839], "birefringence": 0.044, "reflectance_below_the_gap": 0.083, "electronic_polarisability_Å3_per_formula_unit": 7.88, "electronic_permittivity_tensor": [[3.22, 0, 0], [0, 3.38, 0], [0, 0, 3.25]], "born_charges_e": [{"site": "La", "mean": 4.1, "tensor": [[4.3, 0, 0.1], [0, 3.7, 0], [-0.34, 0, 4.31]]}, {"site": "N", "mean": 2.27, "tensor": [[1.67, 0, 1.52], [0, 3.39, 0], [1.54, 0, 1.74]]}, {"site": "O1", "mean": -0.99, "tensor": [[-0.4, 0, -0.24], [0, -2.16, 0], [-0.19, 0, -0.41]]}, {"site": "O2", "mean": -2.58, "tensor": [[-2.86, 0.21, 0], [0.14, -2.01, 0], [0, 0, -2.85]]}, {"site": "O3", "mean": -1.4, "tensor": [[-1.35, 0.63, -0.53], [0.59, -1.46, 0.59], [-0.53, 0.64, -1.4]]}]}, "ground_state": {"method": "r²SCAN+rVV10", "program": "our DFT code", "energy_above_hull_meV_per_atom": 0, "magnetic_order": "none"}, "notes_on_the_results": {"notes": ["Light that passes straight through the layers has indices of 1.795 and 1.802, which differ by 0.007."]}, "run_times": {"this_property": ["Our DFT code, HSE06 single point (24 atoms, 8 k-points): 11 s on 16 vCPUs (AMD EPYC).", "Our DFT code, HSE06 DFPT permittivity and Born charges with their ground state (24 atoms, 8 k-points, further k-points of its own for the field's response): 54 s on 16 vCPUs (AMD EPYC).", "Together these used 17 vCPU-minutes."]}}